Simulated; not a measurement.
{"formula": "Ba5Rh2O9", "space_group": "P321", "property": "relaxed structure and formation energy", "method": {"name": "r²SCAN", "program": "dft", "known_error": "On oxides and halides in our tests, it missed measured formation enthalpies by 0.07 eV per atom and volumes by 1% on average. Its competing phases and elements may have used any of our builds. Put on one zero, their energies agreed within 0.13 meV per atom in nine of ten, but about one magnetic run in fifty ended in another state."}, "notes": ["A learned potential took the relaxation's first steps, and DFT finished it. No distortion of lower symmetry was looked for, except any that an order of spins or orbitals brings, so the crystal may be unstable against one.", "The hull is built from a list of measured and predicted phases of these elements, in the same method. Most of those were relaxed by a learned potential and then loosely by DFT, which in a few left the potential's cell as it was.", "In our tests the cohesive energies of 22 transition metals missed by 0.4 eV per atom on average, and a compound carries its elements' errors in proportion.", "The states at the Fermi level are averaged over about 0.1 eV.", "A label such as Ba1 counts that element's sites, in the structure's order.", "The formation energy is relative to bcc Ba, fcc Rh and O₂ molecules.", "Our list of phases has no other structure of this formula, so none was compared.", "Without a U, r²SCAN can turn an insulating oxide or halide with moments into a metal.", "The calculation leaves out spin–orbit coupling, which is strong on Rh, and can change or remove the moments, and with them the order and any gap.", "r²SCAN can give a metal moments that are too large, or that the real one lacks, and can choose the wrong order."], "caution": "Some of these results are doubtful; see the notes after them.", "structure": {"cell": {"a": 10.146, "c": 8.842}, "sites": [["Ba", "1a", 0, 0, 0], ["Ba", "2d", "1/3", "2/3", 0.2456], ["Ba", "3e", 0.6334, 0, 0], ["Ba", "3f", 0.673, 0, 0.5], ["Ba", "6g", 0.0331, 0.3362, 0.7375], ["Rh", "2c", 0, 0, 0.3527], ["Rh", "2d", "1/3", "2/3", 0.597], ["Rh", "2d", "1/3", "2/3", 0.8938], ["O", "3f", 0.1522, 0, 0.5], ["O", "6g", 0.0089, 0.8368, 0.2255], ["O", "6g", 0.1687, 0.6497, 0.745], ["O", "6g", 0.1777, 0.4924, 0.0221], ["O", "6g", 0.1784, 0.4996, 0.4714]], "relaxed_in": "r²SCAN", "before_relaxation": {"source": "a guess, made by putting other elements into another crystal's structure, and relaxing or resizing it with learned potentials", "space_group": "P321", "cell": {"a": 10.139, "c": 8.81}, "sites": [["Ba", "1a", 0, 0, 0], ["Ba", "2d", "1/3", "2/3", 0.2436], ["Ba", "3e", 0.6332, 0, 0], ["Ba", "3f", 0.6741, 0, 0.5], ["Ba", "6g", 0.034, 0.3358, 0.7371], ["Rh", "2c", 0, 0, 0.3495], ["Rh", "2d", "1/3", "2/3", 0.5952], ["Rh", "2d", "1/3", "2/3", 0.8913], ["O", "3f", 0.1506, 0, 0.5], ["O", "6g", 0.0099, 0.8354, 0.2235], ["O", "6g", 0.1677, 0.6486, 0.7435], ["O", "6g", 0.1781, 0.4923, 0.0195], ["O", "6g", 0.1801, 0.4972, 0.4698]]}}, "values": {"formation_energy_eV_per_atom": -2.247, "energy_above_hull_meV_per_atom": 0, "cohesive_energy_eV_per_atom": 5.16, "band_gap_eV": 0.0, "states_at_fermi_level_per_eV_per_atom": 0.4, "unenhanced_sommerfeld_coefficient_mJ_per_K2_per_mol_of_atoms": 0.94, "density_g_per_cm3": 6.55, "volume_Å3_per_atom": 16.42, "magnetic_order": "ferromagnetic", "kind_of_order_is_decided_in_this_method": false, "net_moment_μB_per_formula_unit": 2.0, "dimensions_of_bonding": 3, "is_polar": false, "nearest_neighbours_Å": {"Rh–O": 1.98, "Ba–O": 2.58}, "neighbours": {"Ba1": "6 O at 2.62 Å [distorted BaO₆ trigonal prism]", "Ba2": "6 O (3 at 2.58 and 3 at 2.59 Å) [distorted BaO₆ trigonal prism]", "Ba3": "8 O (4 at 2.79, 2 at 2.81 and 2 at 2.84 Å)", "Ba4": "10 O at 2.84 to 3.10 Å", "Ba5": "9 O at 2.72 to 2.94 Å", "Rh1 and Rh2": "6 O at 1.98 to 2.06 Å [RhO₆ octahedron, angles 83 to 94°]", "Rh3": "6 O (3 at 2.03 and 3 at 2.06 Å) [RhO₆ octahedron, angles 84 to 92°]", "O1 and O3": "2 Rh at 2.02 to 2.06 Å (79 to 80° apart) and 4 Ba at 2.72 to 2.88 Å", "O2, O4 and O5": "1 Rh at 1.98 to 2.04 Å and 5 Ba at 2.58 to 3.10 Å"}, "shortest_distances_of_other_pairs_Å": {"Rh–Rh": 2.61, "Ba–Rh": 3.11, "Ba–Ba": 3.69}, "lowest_mixture_of_other_formulas": [{"formula": "Ba4RhO6", "space_group": "R-3c", "share_of_atoms": 0.602, "formation_energy_eV_per_atom": -2.388, "structure_is_by_analogy": true}, {"formula": "Ba4Rh3O10", "space_group": "P2_1/c", "share_of_atoms": 0.398, "formation_energy_eV_per_atom": -2.0, "structure_is_by_analogy": true}], "energy_above_that_mixture_meV_per_atom": -13}, "notes_on_the_results": {"notes": ["Through its 6 to 10 O, each Ba shares faces with 0 to 6 Ba and 2 to 4 Rh, edges with 4 to 9 Ba, and corners with 4 to 8 Ba and 0 to 4 Rh. Through its 6 O, each Rh shares faces with 7 Ba and 1 Rh, and corners with 6 Ba.", "The relaxed crystal is itself among the listed phases, one built by analogy with a form of Ba₅Pt₂O₉.", "The magnetic order is undecided, since the lowest states are too close to rank with confidence.", "The Rh ions lie on a symmetry axis and, by a rough count from the net moment, may have their d level partly filled. Uniform strains that split it led to no clearly lower state, but no run started from a Jahn–Teller distortion that alternates from ion to ion. So r²SCAN could have missed a gap that needs such a distortion, or an order of the orbitals or charges.", "Its Fermi level lies about 0.5 eV below a gap of about 1.7 eV, with 6 holes between them for every 48 atoms."]}, "run_times": {"relaxation_and_ground_state": ["The learned potential PET-MAD, first guess at the structure, which DFT may not use (48 atoms): 20 s on 4 vCPUs (AMD EPYC).", "r²SCAN single point, 45 runs: from 17 s (48 atoms, 36 k-points, light settings) to 7.1 min (96 atoms, 72 k-points, spin-polarised) on 16 vCPUs (AMD EPYC), summing to 62 min.", "r²SCAN relaxation, 2 runs (spin-polarised): 2.7 min (48 atoms, 80 k-points, 8 steps) and 16 min (96 atoms, 36 k-points, 9 steps) on 16 vCPUs (AMD EPYC).", "r²SCAN single point, 9 runs (spin-polarised, light settings): from 2.9 min (48 atoms, 36 k-points) to 18 min (48 atoms, 18 k-points) on 16 vCPUs (AMD EPYC), summing to 47 min.", "r²SCAN single point with band energies, 2 runs (48 atoms, 144 k-points, spin-polarised): 81 s (bands at 3 k-points) and 2.5 min (bands at 51 k-points) on 16 vCPUs (AMD EPYC).", "Together these used 35 vCPU-hours."]}}